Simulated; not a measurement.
{"formula": "MgCd2ZnO4", "space_group": "Imma", "property": "point defect", "of": {"defect": "In on Cd's site", "site": ["Cd", "4a", 0, 0, 0]}, "method": {"name": "r²SCAN supercell at one k-point, searched from several starting structures in PBEsol, corrected for its size, and set against HSE06's band edges", "program": "VASP 6.6.1, with our DFT code for the band edges and the permittivity, and pydefect 0.10.1 for the correction", "known_error": "Twenty donors' levels were 0.15 eV from measured ones on average, but the seven deeper than 0.1 eV were 0.4 off and the worst 1.4; formation energies were 0.5 eV off for Schottky and Frenkel pairs, nearly all in halides, and a like calculation of neutral oxygen vacancies was 0.8 eV off."}, "notes": ["Charges from +1 to −1 were calculated, in a supercell of 96 atoms whose images lie 11.0 Å apart. There, at one mean-value k-point, away from Γ, VASP relaxed eleven defect structures with PBEsol, and then, with r²SCAN, the best at each charge that the defect held. A relaxation stops, often at its first step in the second functional, once it is predicted to gain under 4 meV more in the first or 8 meV in the second, and that gain is counted. One that runs out of steps may have up to 50 meV left. The size correction (after Kumagai and Oba) uses a static permittivity of 17.7 to 18.5 by axis. Of two sites it is on the one that is lowest at a charge of +1, by 0.06 eV in PBEsol. Its other charges were started only there, and on another site its levels may differ.", "Only the nearest neighbours are listed, so longer bonds may be left out.", "The remaining notes are on the crystal's structure and ground state.", "The gap of an oxide of Zn, Cd, In or tetravalent Sn in r²SCAN is often half the real one."], "caution": "Some of these results are doubtful; see the notes after them.", "values": {"host_band_gap_eV": 1.92, "stable_charges": [1, 0], "further_charges_may_be_stable": true, "transition_levels": [{"charges": "+1/0", "above_valence_band_eV": 1.92, "below_conduction_band_eV": 0.01, "kind": "shallow donor"}], "formation_energy_with_fermi_level_at_valence_band_top_eV": {"+1": -2.07, "0": -0.16}, "formation_energy_with_fermi_level_in_mid_gap_eV": -1.11, "growth_for_these_energies": {"favours_the_defect": "most", "chemical_potentials_from_elements_at_0_K_eV": {"In": -0.92, "Cd": 0.0}, "in_equilibrium_with": ["the phases into which the crystal would decompose, in its place", "elemental Cd", "solid CdO from the Materials Project", "solid CdIn₂O₄ from the Materials Project"]}}, "structure": {"cell": {"a": 6.327, "b": 6.345, "c": 8.975}, "sites": [["Mg", "4c", 0.25, 0.25, 0.25], ["Cd", "4a", 0, 0, 0], ["Cd", "4d", 0.25, 0.25, 0.75], ["Zn", "4b", 0, 0, 0.5], ["O", "8h", 0, 0.0206, 0.2577], ["O", "8i", 0.2314, 0.25, 0.4894]], "relaxed_in": "r²SCAN", "starting_structure": "a calculated one from the Alexandria database"}, "ground_state": {"method": "r²SCAN", "program": "our DFT code", "energy_above_hull_meV_per_atom": 77, "magnetic_order": "none"}, "notes_on_the_results": {"notes": ["Its formation energy is below zero at every Fermi level, so either the crystal takes up this defect in bulk, or a competing phase that would limit it isn't listed.", "Aligned by the mean electrostatic potential, HSE06's valence-band top lies 0.81 eV below r²SCAN's, and its conduction-band bottom 0.15 eV above r²SCAN's, whose gap is 0.96 eV with the supercell's settings. Unless it is said below, a deep level stays put while those edges move, so its depth changes by that edge's shift.", "The level (+1/0) is shallow: no deeper state of its electron was found by a search that began in PBEsol, and a hydrogen-like model with a calculated band mass of 0.21 free-electron masses binds it by under 0.01 eV.", "At a charge of +1, it has 6 O at 2.19 Å, where Cd had 6 O at 2.32 Å.", "These energies put the crystal 77 meV per atom above its competing phases of other formulas, so it is taken as level with them, which narrows the chemical potentials' range or fixes them.", "At a charge of −1 the extra electrons spread widely from each of the search's usual starting structures that settled in PBEsol, whose conduction band lies too low. So four distorted starting structures were relaxed again at a k-point where that band lies 0.98 eV higher. None gave a settled structure with those electrons localised in the gap. A DX centre isn't ruled out.", "O₂ is taken as no richer than at 1000 K and 1 bar, and all else is at 0 K. No growth is in equilibrium with so unstable a crystal. Its own atoms' chemical potentials are on average 0.08 eV higher than those that are used, and one element's may be many times that, which would shift the formation energies, but not the levels."]}, "run_times": {"this_property": ["Our DFT code, r²SCAN single point (16 atoms, 4×4×4 k-mesh): 14 s on 4 vCPUs (Intel Xeon Platinum 8488C).", "Our DFT code, HSE06 single point with band energies, 2 runs (16 atoms, 75 k-points): 45 s (bands at 3 k-points) and 59 s (bands at 1 k-point) on 16 vCPUs (AMD EPYC).", "Our DFT code, r²SCAN single point with band energies (16 atoms, 5×5×5 k-mesh, bands at 4 k-points): 6 s on 16 vCPUs (AMD EPYC).", "Our DFT code, r²SCAN DFPT Γ-point phonons, permittivity and Born charges with their ground state (16 atoms, 5×5×5 k-mesh, 7×7×7 k-mesh for the density and further k-points of its own for the field's response): 96 s on 16 vCPUs (AMD EPYC).", "pydefect, finite-size charge corrections, 10 runs: 2 to 3 s each on 4 vCPUs, summing to 21 s.", "Its runs, timed or not, include those on the perfect crystal, and any on an element, but not those behind its hull of competing phases."]}}